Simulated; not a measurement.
{"formula": "LuCu2Si2", "space_group": "I4/mmm", "property": "surface energy and work function", "of": {"face": "(1 0 1)", "terminations": ["Cu, with Si at 0.48 Å beneath it as cut", "Lu, with Cu at 0.91 Å beneath it as cut"]}, "method": {"name": "r²SCAN on a slab", "program": "dft", "known_error": "In our r²SCAN tests, work functions were 0.2 eV too low on average and up to 0.7 (37 faces of 16 crystals), and five elements' mean surface energies within 21% of measurement; compounds' are untested."}, "notes": ["The surface stress is rough: in our test on one face of a metal, it went from 0.8 to 1.9 N/m with the mesh and the thickness.", "The cut breaks 19.3 Lu–Cu (3.15 Å), 19.3 Lu–Si (2.98 Å), 9.6 Cu–Cu (2.75 Å) and 9.6 Cu–Si (2.35 Å) bonds per nm², for the two new faces together.", "The slab's two sides differ, so its energy and stress are their means, and any pair of numbers is in the order of the terminations.", "The slab is bare and stoichiometric. A learned potential (PET-OMat) chose its cut and starting positions, from which r²SCAN relaxed it, with its middle held. A reconstruction may have been missed, and no other thickness was tried."], "structure": {"cell": {"a": 3.889, "c": 9.936}, "sites": [["Lu", "2a", 0, 0, 0], ["Cu", "4d", 0, 0.5, 0.25], ["Si", "4e", 0, 0, 0.3837]], "relaxed_in": "r²SCAN", "starting_structure": "a calculated one from the Materials Project", "slab": {"atoms": 20, "thickness_A": 14.5, "surface_cell": {"a": 3.89, "b": 5.68, "gamma": 110.0}}}, "values": {"mean_surface_energy_J_per_m2": 1.81, "work_function_eV": [4.84, 2.79], "mean_tensile_surface_stress_averaged_over_directions_N_per_m": 0.7, "outer_atoms_move_out_from_slab_middle_A": [{"Cu": -0.3}, {"Lu": -0.26}]}, "ground_state": {"method": "r²SCAN", "program": "dft", "energy_above_hull_meV_per_atom": 0, "magnetic_order": "none"}, "notes_on_the_results": {"notes": ["Another cut of this face gives 1.73 J/m²."]}, "run_times": {"this_property": ["The learned potential PET-OMat, first guess at the structure, which DFT may not use (5 atoms): 16 s on 4 vCPUs (AMD EPYC).", "The learned potential PET-OMat, screening and relaxations of candidate slabs, 3 runs (at most 112 atoms): from 32 s (1 face) to 2.2 min (12 faces) on 16 vCPUs, summing to 3.3 min.", "r²SCAN relaxation in a fixed cell, 5 runs (cell with vacuum): from 20 s (15 atoms, 100 k-points, 4 steps) to 2.0 min (30 atoms, 50 k-points, 5 steps) on 16 vCPUs (Intel Xeon), summing to 5.9 min.", "r²SCAN single point, 6 runs: from 29 s (10 atoms, 1,372 k-points) to 2.2 min (40 atoms, 84 k-points, cell with vacuum) on 16 vCPUs, summing to 6.7 min.", "r²SCAN single point, 4 runs: from 19 s (5 atoms, 14×14×14 k-mesh) to 1.9 min (5 atoms, 2,548 k-points) on 4 vCPUs (Intel Xeon), summing to 4.3 min.", "Together these used 4.5 vCPU-hours.", "These runs were for 5 cuts of its faces together."]}}